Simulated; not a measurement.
{"series": "Ions by the loss of Cl from TiCl(OH)ₙ, in the gas", "what_changes": "the number of OH ligands, n", "about": "These values are gathered from the members' own records, and the series may have further members that aren't given here. A pair of members is compared in the methods that have both. The methods disagree on it if two put it in opposite orders, each by more than any stated margin, and it's otherwise too close to tell if one is within that margin. Signs are counted likewise. A percentage is null where the mean size is within the margin. Agreement between methods doesn't show that they're right.", "quantities": [{"quantity": "the threshold at 0 K of dissociative attachment, with the electron on what is lost, in eV", "methods_and_checks": ["A threshold is the least energy that an electron has to bring for the parts at rest, with no barrier or resonance calculated, and a negative one means that the step gives out energy. Single points in PySCF, in a triple-zeta basis with diffuse functions (quadruple zeta for CCSD(T)), on ωB97X-D3(BJ) structures, with a shared spin–orbit shift and, unless the value is vertical, zero-point energy. A member may never have been made. Each ion has the lowest form that any start reached. Other isomers weren't searched for, and may lie lower. Thresholds of attachment aren't checked against measurements."], "members": [{"member": "e⁻ + TiCl → Ti + Cl⁻", "note": "The methods disagree on the spin of Ti: the quintet is lower in r²SCAN-D4, by up to 0.37 eV. The relaxed Ti is taken as the triplet in every method.", "ωB97M-V": 0.75, "PBE0-D3(BJ)": 1.18, "r²SCAN-D4": 1.58, "B2GP-PLYP-D3(BJ)": 0.77, "CCSD(T)": 0.7}, {"member": "e⁻ + TiCl(OH) → Ti(OH) + Cl⁻", "note": "The doublet of Ti(OH) lies too close to its quartet to be sure of its spin.", "ωB97M-V": 1.61, "PBE0-D3(BJ)": 1.59, "r²SCAN-D4": 1.62, "B2GP-PLYP-D3(BJ)": 1.76, "CCSD(T)": 1.83}, {"member": "e⁻ + TiCl(OH)2 → Ti(OH)2 + Cl⁻", "ωB97M-V": 1.26, "PBE0-D3(BJ)": 1.3, "r²SCAN-D4": 1.4, "B2GP-PLYP-D3(BJ)": 1.31, "CCSD(T)": 1.41}, {"member": "e⁻ + TiCl(OH)3 → Ti(OH)3 + Cl⁻", "ωB97M-V": 0.48, "PBE0-D3(BJ)": 0.67, "r²SCAN-D4": 0.93, "B2GP-PLYP-D3(BJ)": 0.75, "CCSD(T)": 0.72}], "agreement": {"margin": 0.05, "all methods": {"on_each_member's_sign": {"agree": 4, "disagree": 0}, "on_each_pair's_order": {"agree": 3, "disagree": 1, "too_close_to_tell": 2}}, "PBE0-D3(BJ) against ωB97M-V": {"on_each_member's_sign": {"agree": 4, "disagree": 0}, "on_each_pair's_order": {"agree": 6, "disagree": 0}, "mean_difference": 0.16, "mean_absolute_difference_as_percent_of_the_mean_size": 16.6, "mean_absolute_difference_in_changes_between_members_as_percent_of_their_mean_size": 38.5}, "r²SCAN-D4 against ωB97M-V": {"on_each_member's_sign": {"agree": 4, "disagree": 0}, "on_each_pair's_order": {"agree": 4, "disagree": 1, "too_close_to_tell": 1}, "mean_difference": 0.358, "mean_absolute_difference_as_percent_of_the_mean_size": 34.9, "mean_absolute_difference_in_changes_between_members_as_percent_of_their_mean_size": 71.0}, "B2GP-PLYP-D3(BJ) against ωB97M-V": {"on_each_member's_sign": {"agree": 4, "disagree": 0}, "on_each_pair's_order": {"agree": 5, "disagree": 0, "too_close_to_tell": 1}, "mean_difference": 0.122, "mean_absolute_difference_as_percent_of_the_mean_size": 12.0, "mean_absolute_difference_in_changes_between_members_as_percent_of_their_mean_size": 21.8}, "CCSD(T) against ωB97M-V": {"on_each_member's_sign": {"agree": 4, "disagree": 0}, "on_each_pair's_order": {"agree": 5, "disagree": 0, "too_close_to_tell": 1}, "mean_difference": 0.14, "mean_absolute_difference_as_percent_of_the_mean_size": 16.1, "mean_absolute_difference_in_changes_between_members_as_percent_of_their_mean_size": 24.1}}}, {"quantity": "the threshold at 0 K of dissociative ionisation, in eV", "methods_and_checks": ["A threshold is the least energy that an electron has to bring for the parts at rest, with no barrier or resonance calculated, and a negative one means that the step gives out energy. Single points in PySCF, in a triple-zeta basis with diffuse functions (quadruple zeta for CCSD(T)), on ωB97X-D3(BJ) structures, with a shared spin–orbit shift and, unless the value is vertical, zero-point energy. A member may never have been made. Each ion has the lowest form that any start reached. Other isomers weren't searched for, and may lie lower. The check that follows covers only the members that are marked as within it. On 16 measured thresholds of dissociative ionisation (of halomethanes, three hydrides and three carbonyls), ωB97M-V is off by a mean of 0.25 eV (2.1%), which passes the limit of 3% that was set beforehand, as do its trends."], "members": [{"member": "e⁻ + TiCl → Ti⁺ + Cl + 2 e⁻", "note": "ωB97M-V is 0.38 eV from CCSD(T) for this value, so the main value is unsure.", "ωB97M-V": 10.93, "PBE0-D3(BJ)": 11.12, "r²SCAN-D4": 11.27, "B2GP-PLYP-D3(BJ)": 11.09, "CCSD(T)": 11.31}, {"member": "e⁻ + TiCl(OH) → Ti(OH)⁺ + Cl + 2 e⁻", "note": "In PBE0-D3(BJ) and r²SCAN-D4, Ti(OH)⁺ slid away from the electronic state that it started in.", "ωB97M-V": 11.54, "PBE0-D3(BJ)": 11.55, "r²SCAN-D4": 11.62, "B2GP-PLYP-D3(BJ)": 11.69, "CCSD(T)": 11.83}, {"member": "e⁻ + TiCl(OH)3 → Ti(OH)3⁺ + Cl + 2 e⁻", "ωB97M-V": 11.53, "PBE0-D3(BJ)": 11.53, "r²SCAN-D4": 11.63, "B2GP-PLYP-D3(BJ)": 11.54, "CCSD(T)": 11.62}], "agreement": {"margin": 0.05, "all methods": {"on_each_member's_sign": {"agree": 3, "disagree": 0}, "on_each_pair's_order": {"agree": 2, "disagree": 0, "too_close_to_tell": 1}}, "PBE0-D3(BJ) against ωB97M-V": {"on_each_member's_sign": {"agree": 3, "disagree": 0}, "on_each_pair's_order": {"agree": 2, "disagree": 0, "too_close_to_tell": 1}, "mean_difference": 0.0667, "mean_absolute_difference_as_percent_of_the_mean_size": 0.6, "mean_absolute_difference_in_changes_between_members_as_percent_of_their_mean_size": 31.1}, "r²SCAN-D4 against ωB97M-V": {"on_each_member's_sign": {"agree": 3, "disagree": 0}, "on_each_pair's_order": {"agree": 2, "disagree": 0, "too_close_to_tell": 1}, "mean_difference": 0.173, "mean_absolute_difference_as_percent_of_the_mean_size": 1.5, "mean_absolute_difference_in_changes_between_members_as_percent_of_their_mean_size": 42.6}, "B2GP-PLYP-D3(BJ) against ωB97M-V": {"on_each_member's_sign": {"agree": 3, "disagree": 0}, "on_each_pair's_order": {"agree": 2, "disagree": 0, "too_close_to_tell": 1}, "mean_difference": 0.107, "mean_absolute_difference_as_percent_of_the_mean_size": 0.9, "mean_absolute_difference_in_changes_between_members_as_percent_of_their_mean_size": 24.6}, "CCSD(T) against ωB97M-V": {"on_each_member's_sign": {"agree": 3, "disagree": 0}, "on_each_pair's_order": {"agree": 2, "disagree": 0, "too_close_to_tell": 1}, "mean_difference": 0.253, "mean_absolute_difference_as_percent_of_the_mean_size": 2.2, "mean_absolute_difference_in_changes_between_members_as_percent_of_their_mean_size": 47.5}}}, {"quantity": "the threshold at 0 K of dissociative attachment, with the electron on what remains, in eV", "methods_and_checks": ["A threshold is the least energy that an electron has to bring for the parts at rest, with no barrier or resonance calculated, and a negative one means that the step gives out energy. Single points in PySCF, in a triple-zeta basis with diffuse functions (quadruple zeta for CCSD(T)), on ωB97X-D3(BJ) structures, with a shared spin–orbit shift and, unless the value is vertical, zero-point energy. A member may never have been made. Each ion has the lowest form that any start reached. Other isomers weren't searched for, and may lie lower. Thresholds of attachment aren't checked against measurements."], "members": [{"member": "e⁻ + TiCl → Ti⁻ + Cl", "ωB97M-V": 4.27, "PBE0-D3(BJ)": 4.32, "r²SCAN-D4": 4.32, "B2GP-PLYP-D3(BJ)": 4.39, "CCSD(T)": 4.33}, {"member": "e⁻ + TiCl(OH) → Ti(OH)⁻ + Cl", "ωB97M-V": 4.4, "PBE0-D3(BJ)": 4.47, "r²SCAN-D4": 4.6, "B2GP-PLYP-D3(BJ)": 4.52, "CCSD(T)": 4.44}, {"member": "e⁻ + TiCl(OH)3 → Ti(OH)3⁻ + Cl", "ωB97M-V": 3.88, "PBE0-D3(BJ)": 4.13, "r²SCAN-D4": 4.38, "B2GP-PLYP-D3(BJ)": 4.07, "CCSD(T)": 3.94}], "agreement": {"margin": 0.05, "all methods": {"on_each_member's_sign": {"agree": 3, "disagree": 0}, "on_each_pair's_order": {"agree": 2, "disagree": 1}}, "PBE0-D3(BJ) against ωB97M-V": {"on_each_member's_sign": {"agree": 3, "disagree": 0}, "on_each_pair's_order": {"agree": 3, "disagree": 0}, "mean_difference": 0.123, "mean_absolute_difference_as_percent_of_the_mean_size": 2.9, "mean_absolute_difference_in_changes_between_members_as_percent_of_their_mean_size": 38.5}, "r²SCAN-D4 against ωB97M-V": {"on_each_member's_sign": {"agree": 3, "disagree": 0}, "on_each_pair's_order": {"agree": 2, "disagree": 1}, "mean_difference": 0.25, "mean_absolute_difference_as_percent_of_the_mean_size": 6.0, "mean_absolute_difference_in_changes_between_members_as_percent_of_their_mean_size": 86.5}, "B2GP-PLYP-D3(BJ) against ωB97M-V": {"on_each_member's_sign": {"agree": 3, "disagree": 0}, "on_each_pair's_order": {"agree": 3, "disagree": 0}, "mean_difference": 0.143, "mean_absolute_difference_as_percent_of_the_mean_size": 3.4, "mean_absolute_difference_in_changes_between_members_as_percent_of_their_mean_size": 13.5}, "CCSD(T) against ωB97M-V": {"on_each_member's_sign": {"agree": 3, "disagree": 0}, "on_each_pair's_order": {"agree": 3, "disagree": 0}, "mean_difference": 0.0533, "mean_absolute_difference_as_percent_of_the_mean_size": 1.3, "mean_absolute_difference_in_changes_between_members_as_percent_of_their_mean_size": 3.8}}}]}